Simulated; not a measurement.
{"formula": "Sr3Pd4Bi4", "space_group": "Immm", "property": "Bader charges", "method": {"name": "r²SCAN+rVV10, with Bader's analysis of the density", "program": "our DFT code", "known_error": "In our tests on over 100 crystals, our DFT code's and VASP's mean charges of an element differed by 0.01 e in the median, and by about 0.3 e at most, in perchlorates, where our DFT code's match a calculation with all the electrons."}, "notes": ["Sites are numbered by element in the order of the structure's list, and are given only where an element's atoms differ by 0.05 e or more.", "A Bader charge is not an oxidation state: in a salt it's usually smaller, and in an alloy it also counts how the atoms share the space.", "Our own script averages the atoms' charges, and gives any maximum of the density on a bond between two like atoms of a non-metal or metalloid to those atoms.", "Electrons between the atoms, as in an electride, count as an atom's unless the density has a maximum there.", "The values leave out spin–orbit coupling."], "structure": {"cell": {"a": 4.606, "b": 4.783, "c": 27.028}, "sites": [["Sr", "2a", 0, 0, 0], ["Sr", "4j", 0.5, 0, 0.3471], ["Pd", "4i", 0, 0, 0.2514], ["Pd", "4j", 0.5, 0, 0.0981], ["Bi", "4i", 0, 0, 0.4438], ["Bi", "4j", 0.5, 0, 0.1972]], "relaxed_in": "r²SCAN+rVV10", "starting_structure": "a calculated one from the Alexandria database"}, "values": {"mean_charges_e": {"Sr": 1.43, "Pd": -0.7, "Bi": -0.37}, "charges_of_unlike_sites_e": {"Pd1": -0.58, "Pd2": -0.83, "Bi1": -0.62, "Bi2": -0.11}, "mean_basin_volumes_Å3": {"Sr": 20.6, "Pd": 26.0, "Bi": 33.0}}, "ground_state": {"method": "r²SCAN+rVV10", "program": "our DFT code", "energy_above_hull_meV_per_atom": 41, "magnetic_order": "none"}, "run_times": {"this_property": ["Our DFT code, r²SCAN+rVV10 single point with Bader charges (11 atoms, 288 k-points): 21 s on 16 vCPUs (AMD EPYC)."]}}